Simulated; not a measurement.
{"formula": "Ba4CuAu3", "space_group": "Pmm2", "property": "Mössbauer parameters", "of": {"nucleus": "197Au"}, "method": {"name": "r²SCAN", "program": "dft", "known_error": "Those of linear gold(I) were 11 to 38% too small, and those of square-planar gold(III) up to 1.9 mm/s off, most of all where the measured one is near zero."}, "notes": ["Spin–orbit coupling is left out, which can move the gradients at and beside Au. In our tests it moved some heavy elements' by next to nothing, and Bi's in Bi₂Se₃ by over half.", "The line was fitted to shifts from −1.47 to +2.45 mm/s, so one outside that range may be further off."], "values": {"sites": {"Au1": {"isomer_shift_mm_per_s": null, "quadrupole_splitting_mm_per_s": 2.03, "Vzz_1e21_V_per_m2": 17.5, "asymmetry": 0.77, "Vzz_axis": "along a"}, "Au2": {"isomer_shift_mm_per_s": null, "quadrupole_splitting_mm_per_s": 1.08, "Vzz_1e21_V_per_m2": 10.2, "asymmetry": 0.09, "Vzz_axis": "along a"}, "Au3": {"isomer_shift_mm_per_s": null, "quadrupole_splitting_mm_per_s": 1.07, "Vzz_1e21_V_per_m2": 10.1, "asymmetry": 0.01, "Vzz_axis": "along a"}}}, "structure": {"cell": {"a": 4.556, "b": 4.808, "c": 12.24}, "sites": [["Ba", "1a", 0, 0, 0], ["Ba", "1b", 0, 0.5, 0.2718], ["Ba", "1c", 0.5, 0, 0.4979], ["Ba", "1d", 0.5, 0.5, 0.7725], ["Cu", "1a", 0, 0, 0.6902], ["Au", "1b", 0, 0.5, 0.5741], ["Au", "1c", 0.5, 0, 0.2141], ["Au", "1d", 0.5, 0.5, 0.0563]], "relaxed_in": "r²SCAN", "starting_structure": "a calculated one from the Alexandria database"}, "ground_state": {"method": "r²SCAN", "program": "dft", "energy_above_hull_meV_per_atom": 25, "magnetic_order": "none"}, "notes_on_the_results": {"notes": ["The parameters are for atoms at rest. Velocities are for the γ ray of 77.3 keV. The splitting has the sign of eQVzz, for the ground level's tabulated quadrupole moment Q of +547 mb (Stone, IAEA, INDC(NDS)-0833, 2021). A site's number counts its element's sites in the structure's order.", "At Au1 the isomer shift comes out as +6.72 mm/s.", "At Au2 the isomer shift comes out as +7.00 mm/s.", "At Au3 the isomer shift comes out as +6.98 mm/s.", "By Löwdin's projections in the DFT code, Au1's d orbitals hold 9.71 electrons, and dxy + dx²−y² − (dxz + dyz)/2 − dz² is 0.00, with z along the axis of Vzz; Au2's d orbitals hold 9.71 electrons, and dxy + dx²−y² − (dxz + dyz)/2 − dz² is 0.00, with z along the axis of Vzz; Au3's d orbitals hold 9.71 electrons, and dxy + dx²−y² − (dxz + dyz)/2 − dz² is 0.00, with z along the axis of Vzz. These counts move charge from anions to cations, so they compare only between sites with like neighbours, and to about 0.03 electron. A positive imbalance makes Vzz more positive, but uneven p orbitals, which aren't counted, often outweigh it.", "The isomer shift is against a source in Pt, from the density at the nucleus by a straight line that is fitted to the measured shifts of 12 sites. It misses those by nearly a fifth of their range, so the shift isn't given as a value."]}, "run_times": {"this_property": ["r²SCAN single point with electric field gradients (8 atoms, 1,540 k-points): 4.7 min on 4 vCPUs (Intel Xeon).", "r²SCAN single point with electric field gradients on a coarser k-mesh as a check (8 atoms, 704 k-points): 2.0 min on 4 vCPUs (Intel Xeon).", "r²SCAN single point (8 atoms, 336 k-points): 69 s on 4 vCPUs (AMD EPYC).", "Together these used 32 vCPU-minutes."]}}